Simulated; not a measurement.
{"formula": "Pt2SbS4", "space_group": "I4_1/a", "property": "electric field gradients and quadrupole couplings", "method": {"name": "r²SCAN", "program": "dft", "known_error": "In our tests on 74 crystals, 83 quadrupole couplings of various elements lay typically 10% from the measured ones, and within 25% four times in five, though small ones can be far off."}, "notes": ["The gradients are for atoms at rest. Vzz is the tensor's principal value of largest size. A coupling is the size of eQVzz/h, for the isotope's tabulated quadrupole moment Q (Stone, IAEA, INDC(NDS)-0833, 2021).", "Spin–orbit coupling is left out, which can move the gradients at and beside Pt and Sb. In our tests it moved some heavy elements' by next to nothing, and Bi's in Bi₂Se₃ by over half."], "caution": "Some of these results are doubtful; see the notes after them.", "values": {"sites": {"Pt": {"Vzz_1e21_V_per_m2": null}, "Sb": {"Vzz_1e21_V_per_m2": 13.0, "asymmetry": 0.0, "Vzz_axis": "along c", "isotope": "121Sb", "quadrupole_coupling_size_MHz": 171, "highest_NQR_line_MHz": 51.3}, "S": {"Vzz_1e21_V_per_m2": -3.14, "asymmetry": 0.95, "isotope": "33S", "quadrupole_coupling_size_MHz": 5.27, "highest_NQR_line_MHz": 3.0}}}, "structure": {"origin_choice": 2, "cell": {"a": 6.744, "c": 11.837}, "sites": [["Pt", "8c", 0, 0, 0], ["Sb", "4b", 0, 0.25, 0.625], ["S", "16f", 0.1526, 0.0484, 0.8262]], "relaxed_in": "r²SCAN", "starting_structure": "a calculated one from the Alexandria database"}, "ground_state": {"method": "r²SCAN", "program": "dft", "energy_above_hull_meV_per_atom": 61, "magnetic_order": "none"}, "notes_on_the_results": {"notes": ["In 10²¹ V/m², Vzz comes out as +11.9 (asymmetry 0.42) at Pt. That isn't given as a value, since it's what is left of large parts that cancel, on which our codes have disagreed.", "By Löwdin's projections, Sb's p orbital along the axis of Vzz holds 0.74 electrons, and the two across it 0.81 each on average. These counts move charge from anions to cations, so they compare only between sites with like neighbours, and to about 0.03 electron. In our tests an imbalance of under 0.2 electron followed the gradient poorly.", "At S, a coarser mesh of k-points may change the gradient by up to a quarter, or by 0.04 × 10²¹ V/m² where it is small.", "Where the asymmetry is near 1, Vzz's sign and axis say little."]}, "run_times": {"this_property": ["r²SCAN single point with electric field gradients, 2 runs (14 atoms): 9 s (432 k-points) and 12 s (800 k-points) on 16 vCPUs.", "r²SCAN single point (14 atoms, 432 k-points): 11 s on 16 vCPUs (AMD EPYC).", "Together these used 8.5 vCPU-minutes."]}}